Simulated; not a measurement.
{"formula": "BaPtIn", "space_group": "C2/m", "property": "Bader charges", "method": {"name": "r²SCAN, with Bader's analysis of the density", "program": "our DFT code", "known_error": "In our tests on over 100 crystals, our DFT code's and VASP's mean charges of an element differed by 0.01 e in the median, and by about 0.3 e at most, in perchlorates, where our DFT code's match a calculation with all the electrons."}, "notes": ["A Bader charge is not an oxidation state: in a salt it's usually smaller, and in an alloy it also counts how the atoms share the space.", "Our own script averages the atoms' charges, and gives any maximum of the density on a bond between two like atoms of a non-metal or metalloid to those atoms.", "Electrons between the atoms, as in an electride, count as an atom's unless the density has a maximum there.", "The values leave out spin–orbit coupling."], "caution": "The crystal's structure or ground state is in some doubt; see the notes after the results.", "structure": {"cell": {"a": 12.663, "b": 4.665, "c": 6.014, "beta": 98.89}, "sites": [["Ba", "4i", 0.1232, 0, 0.3245], ["Pt", "4i", 0.2068, 0, 0.8715], ["In", "4i", 0.4016, 0, 0.1718]], "relaxed_in": "r²SCAN", "starting_structure": "a calculated one from the Alexandria database"}, "values": {"mean_charges_e": {"Ba": 1.26, "Pt": -1.18, "In": -0.07}, "mean_basin_volumes_Å3": {"Ba": 28.5, "Pt": 28.7, "In": 30.6}}, "ground_state": {"method": "r²SCAN", "program": "our DFT code", "energy_above_hull_meV_per_atom": 18, "magnetic_order": "none"}, "notes_on_the_results": {"notes": ["The remaining notes are on the crystal's structure and ground state.", "The crystal lies 18 meV per atom above another structure of this formula, one from Alexandria in space group P2_13."]}, "run_times": {"this_property": ["Our DFT code, r²SCAN single point with Bader charges (6 atoms, 576 k-points): 70 s on 4 vCPUs (Intel Xeon)."]}}